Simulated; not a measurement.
{"formula": "Hf3N4", "space_group": "I-43d", "property": "relaxed structure and ground state", "method": {"name": "optB88-vdW", "program": "VASP 6.6.1", "in_general": "The crystal is relaxed with density functional theory in VASP, a plane-wave PAW code, using optB88-vdW, a nonlocal van der Waals functional, with spin. DFT starts from a learned potential's guess (PET-MAD or PET-OMat) where that lies near the starting structure, and from the starting structure too where the guess goes far. A few collinear magnetic orders are tried wherever a moment survives, and the relaxation keeps the starting symmetry unless such an order lowers it. All this is at 0 K, for perfectly ordered crystals, without zero-point energy, spin–orbit coupling or a Hubbard U. VASP gives the energies, forces and stresses, and our own optimiser moves the atoms and the cell, with the stress corrected for the finite cutoff."}, "structure": {"cell": {"a": 6.718}, "sites": [["Hf", "12a", 0.375, 0, 0.25], ["N", "16c", 0.0673, 0.0673, 0.0673]], "relaxed_in": "optB88-vdW", "starting_structure": "a measured one from the Crystallography Open Database", "before_relaxation": {"space_group": "I-43d", "cell": {"a": 6.701}, "sites": [["Hf", "12a", 0.375, 0, 0.25], ["N", "16c", 0.063, 0.063, 0.063]]}}, "values": {"volume_Å3_per_atom": 10.83, "density_g_per_cm3": 12.96, "formation_energy_eV_per_atom": -1.788, "band_gap_eV": 1.09, "least_direct_gap_eV": 1.09, "magnetic_order": "none"}, "measured": ["Measured at an unlisted temperature: a = 6.701 Å (Zerr et al., Nature Materials, 2003; COD 1533300). That crystal was made under high pressure. The relaxed volume is 0.8% larger. In the measured cell, the relaxed fractional coordinates put every atom within 0.05 Å of its measured place."], "notes_on_the_results": {"notes": ["Relaxed Hf₃N₄: space group I-43d, 14 atoms in the primitive cell, 10.83 Å³ per atom, 12.96 g/cm³", "Neighbours: Hf has 8 N (4 at 2.21 and 4 at 2.45 Å) and 12 Hf (8 at 3.14 and 4 at 3.76 Å). N has 6 Hf (3 at 2.21 and 3 at 2.45 Å).", "Formation energy: −1.788 eV per atom, from hcp Hf (space group P6_3/mmc) and N₂ molecules.", "Magnetism: no moments survive from a start with parallel spins.", "Band gap (optB88-vdW): 1.09 eV, direct, at Γ."]}, "run_times": {"this_calculation": ["VASP, optB88-vdW single point, 2 runs (14 atoms): 28 s (5×5×5 k-mesh) and 4.5 min (3×3×3 k-mesh, spin-polarised, light settings) on 16 vCPUs.", "The learned potential PET-OMat, finite-difference Hessian to precondition DFT's relaxation (14 atoms): 8 s on 4 vCPUs (Intel Xeon).", "VASP, optB88-vdW relaxation (14 atoms, 3×3×3 k-mesh, 4 steps): 54 s on 16 vCPUs (AMD EPYC).", "VASP, optB88-vdW single point with band energies (14 atoms, 4×4×4 k-mesh, bands at 34 k-points): 61 s on 16 vCPUs (AMD EPYC).", "Together these used 1.8 vCPU-hours."]}}